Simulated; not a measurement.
{"formula": "C4H8ClN3O", "space_group": "P2_1/c", "property": "relaxed structure and formation energy", "method": {"name": "r²SCAN+rVV10", "program": "dft", "known_error": "On molecular and organic crystals with hydrogen in our tests, none with a Hubbard U, it put 14 formation energies 0.1 eV per atom below their measured enthalpies, and made volumes 5% too small, on average. Its competing phases and elements may have used any of our builds. Put on one zero, their energies agreed within 0.13 meV per atom in nine of ten, but about one magnetic run in fifty ended in another state."}, "notes": ["The hull is built from a list of measured and predicted phases of these elements, in the same method. Most of those were relaxed by a learned potential and then loosely by DFT, which in a few left the potential's cell as it was.", "The formation energy leaves out zero-point energy, which matters with so much hydrogen, and in our tests those of compounds rich in N–H bonds lay 0.06 to 0.19 eV per atom below their measured enthalpies.", "The cohesive energy is relative to free atoms, and not to free molecules.", "An organic compound can lie far above the hull and still keep, since its bonds change only over high barriers.", "The groups are judged by their atoms' distances, and leave out bonds to metals.", "A label such as C1 counts that element's sites, in the structure's order.", "The formation energy is relative to graphite, H₂ molecules, O₂ molecules, N₂ molecules and Cl₂ molecules.", "Our list of phases has no other structure of this formula, so none was compared.", "In a crystal of molecules, the gap in r²SCAN+rVV10 was typically 35 to 45% narrower than by G₀W₀ in our tests."], "structure": {"cell": {"a": 8.387, "b": 7.698, "c": 12.09, "beta": 125.07}, "sites": [["C", "4e", 0.0955, 0.2415, 0.1968], ["C", "4e", 0.1567, 0.0729, 0.1683], ["C", "4e", 0.1744, 0.5531, 0.1823], ["C", "4e", 0.2812, 0.2049, 0.6184], ["H", "4e", 0.0633, 0.7503, 0.36], ["H", "4e", 0.0256, 0.5921, 0.1419], ["H", "4e", 0.1596, 0.2543, 0.3048], ["H", "4e", 0.2264, 0.6323, 0.1346], ["H", "4e", 0.2653, 0.576, 0.2915], ["H", "4e", 0.3278, 0.0285, 0.0925], ["H", "4e", 0.3868, -0.0071, 0.5783], ["H", "4e", 0.4549, 0.1947, 0.5506], ["O", "4e", 0.1159, 0.5732, 0.6805], ["N", "4e", 0.1749, 0.1293, 0.6541], ["N", "4e", 0.2694, 0.1185, 0.1229], ["N", "4e", 0.3813, 0.1256, 0.5807], ["Cl", "4e", 0.4179, 0.7108, 0.5482]], "relaxed_in": "r²SCAN+rVV10", "before_relaxation": {"source": "a measured one from the Crystallography Open Database", "space_group": "P2_1/c", "cell": {"a": 8.462, "b": 7.707, "c": 12.284, "beta": 124.59}, "sites": [["C", "4e", 0.0986, 0.2369, 0.1975], ["C", "4e", 0.1573, 0.0676, 0.168], ["C", "4e", 0.1791, 0.5488, 0.1833], ["C", "4e", 0.2822, 0.211, 0.6189], ["H", "4e", 0.0401, 0.7475, 0.3529], ["H", "4e", 0.0495, 0.5858, 0.1455], ["H", "4e", 0.1516, 0.2474, 0.291], ["H", "4e", 0.2327, 0.6142, 0.1451], ["H", "4e", 0.2544, 0.5674, 0.2772], ["H", "4e", 0.3196, 0.0354, 0.0969], ["H", "4e", 0.3818, 0.021, 0.5783], ["H", "4e", 0.4426, 0.1923, 0.5579], ["O", "4e", 0.1154, 0.5765, 0.6792], ["N", "4e", 0.1803, 0.1346, 0.6564], ["N", "4e", 0.2692, 0.1129, 0.1229], ["N", "4e", 0.3801, 0.1324, 0.5807], ["Cl", "4e", 0.4158, 0.7159, 0.5476]]}}, "values": {"formation_energy_eV_per_atom": -0.379, "energy_above_hull_meV_per_atom": 140, "cohesive_energy_eV_per_atom": 4.38, "band_gap_eV": 4.36, "gap_is_direct": true, "least_direct_gap_eV": 4.36, "density_g_per_cm3": 1.56, "volume_Å3_per_atom": 9.4, "magnetic_order": "none", "covalent_groups_of_non_metals_per_formula_unit": {"C4H8N3O": 1}, "dimensions_of_bonding": 0, "is_polar": false, "nearest_neighbours_Å": {"H–N": 1.02, "C–H": 1.09, "C–O": 1.21, "C–N": 1.31, "H–Cl": 2.14}, "neighbours": {"C1": "2 H at 1.09 and 1.10 Å (109° apart), 1 N at 1.45 Å and 1 C at 1.51 Å (N–C–C 103°)", "C2": "1 O at 1.21 Å, 1 N at 1.38 Å and 1 C at 1.51 Å", "C3": "3 H at 1.09 Å and 1 N at 1.45 Å", "C4": "3 N (1 at 1.31, 1 at 1.33 and 1 at 1.37 Å)", "H1, H2, H3, H4 and H5": "1 C at 1.09 to 1.10 Å", "H6, H7 and H8": "1 N at 1.02 to 1.03 Å, facing 1 Cl at 2.14 to 2.24 Å (N–H···Cl 164 to 169°)", "O": "1 C at 1.21 Å", "N1": "3 C (1 at 1.33 and 2 at 1.45 Å)", "N2": "1 H at 1.03 Å and 2 C at 1.37 and 1.38 Å (C–N–C 110°)", "N3": "2 H at 1.02 and 1.03 Å (117° apart) and 1 C at 1.31 Å", "Cl": "2 H at 2.14 and 2.17 Å (142° apart)"}, "lowest_mixture_of_other_formulas": [{"formula": "NH4Cl", "space_group": "P-43m", "share_of_atoms": 0.353, "formation_energy_eV_per_atom": -0.706, "structure_is_from": "the Materials Project"}, {"formula": "NH4CH2O2N", "space_group": "Ibam", "share_of_atoms": 0.324, "formation_energy_eV_per_atom": -0.731, "structure_is_from": "the Materials Project"}, {"formula": "C", "share_of_atoms": 0.176}, {"formula": "C3H6N6", "space_group": "P2_1/c", "share_of_atoms": 0.147, "formation_energy_eV_per_atom": -0.23}], "energy_above_that_mixture_meV_per_atom": 140}, "measured": ["Measured at 120 K: a = 8.462 Å, b = 7.707 Å, c = 12.284 Å and β = 124.59° (Tabatabaee et al., Acta Crystallographica E, 2012; COD 2235546). The relaxed volume is 3.1% smaller. In the measured cell, the relaxed fractional coordinates put every atom but H within 0.06 Å of its measured place, and every H within 0.23 Å. A measured place of H is often rough, above all where it was found with X-rays, which hardly see H and put it too near the atom that it is bonded to.", "Measured: volume 9.70 Å³/atom (120 K, diffraction)."], "notes_on_the_results": {"notes": ["DFT reaches this structure both by itself and after a learned potential has taken the relaxation's first steps. No distortion of lower symmetry was looked for, except any that an order of spins or orbitals brings, so the crystal may be unstable against one.", "The strongest bonds, judged by their lengths, form separate C₄H₈ON₃ groups and single Cl atoms, and the shortest contact between those is H–Cl at 2.14 Å. Between atoms other than H it is C–O at 2.92 Å.", "No moments survive from a start with parallel spins.", "The band gap is direct, at the zone-boundary point k = (0.5, 0, 0). Here k is in the reciprocal axes of the conventional cell."]}, "run_times": {"relaxation_and_ground_state": ["The learned potential PET-MAD, first guess at the structure, which DFT may not use (68 atoms): 21 s on 4 vCPUs (Intel Xeon).", "r²SCAN+rVV10 single point, 2 runs (68 atoms, 18 k-points, spin-polarised): 12 to 16 s each on 16 vCPUs (Intel Xeon).", "r²SCAN+rVV10 relaxation, 4 runs (68 atoms): from 13 s (12 k-points, 6 steps) to 29 s (60 k-points, 2 steps) on 16 vCPUs, summing to 90 s.", "r²SCAN+rVV10 single point with band energies, 2 runs (68 atoms, 18 k-points): 10 s (bands at 18 k-points) and 21 s (bands at 69 k-points) on 16 vCPUs.", "Together these used 41 vCPU-minutes."]}}